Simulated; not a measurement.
{"series": "Capture at the (+2/+1) level of Al on an anion's site, in several hosts", "what_changes": "the host", "about": "These values are gathered from the members' own records, and the series may have further members that aren't given here. A pair of members is compared in the methods that have both. The methods disagree on it if two put it in opposite orders, each by more than any stated margin, and it's otherwise too close to tell if one is within that margin. Signs are counted likewise. A percentage is null where the mean size is within the margin. Agreement between methods doesn't show that they're right.", "quantities": [{"quantity": "the level above the valence band, in eV", "methods_and_checks": ["DFT, in supercells of 120 to 224 sites, with the screened hybrid HSE06, r²SCAN with 1/ε∞ of exact exchange (DD-r²SCAN), the middle-range hybrid HISS and plain r²SCAN. Each has its own band edges and its own curves, along the line between the two charges' minima. A small v is a vacancy. HSE06's levels passed their lab check, missing 55 measured ones, mostly in Si, Ge and GaN, by 0.13 eV on average (10% of the gap), while HISS's and r²SCAN's failed it. HSE06's differences within a host missed by 0.14 eV, nearly their own mean size, its only three in oxides were about 0.4 eV too shallow, and no gate oxide or silicon nitride was checked."], "members": [{"member": "Al_As in zinc-blende AlAs", "note": "+2 is never the stable charge. Its own record has further notes. It's outside the gap in r²SCAN.", "HSE06": 0.07, "DD-r²SCAN": 0.11, "HISS": 0.2, "r²SCAN": -0.14}, {"member": "Al_N in wurtzite AlN", "HSE06": 2.75, "DD-r²SCAN": 3.2, "HISS": 3.19, "r²SCAN": 2.19}], "agreement": {"margin": 0.03, "all methods": {"on_each_member's_sign": {"agree": 1, "disagree": 1}, "on_each_pair's_order": {"agree": 1, "disagree": 0}}, "DD-r²SCAN against HSE06": {"on_each_member's_sign": {"agree": 2, "disagree": 0}, "on_each_pair's_order": {"agree": 1, "disagree": 0}, "mean_difference": 0.245, "mean_absolute_difference_as_percent_of_the_mean_size": 17.4, "mean_absolute_difference_in_changes_between_members_as_percent_of_their_mean_size": 15.3}, "HISS against HSE06": {"on_each_member's_sign": {"agree": 2, "disagree": 0}, "on_each_pair's_order": {"agree": 1, "disagree": 0}, "mean_difference": 0.285, "mean_absolute_difference_as_percent_of_the_mean_size": 20.2, "mean_absolute_difference_in_changes_between_members_as_percent_of_their_mean_size": 11.6}, "r²SCAN against HSE06": {"on_each_member's_sign": {"agree": 1, "disagree": 1}, "on_each_pair's_order": {"agree": 1, "disagree": 0}, "mean_difference": -0.385, "mean_absolute_difference_as_percent_of_the_mean_size": 27.3, "mean_absolute_difference_in_changes_between_members_as_percent_of_their_mean_size": 13.1}}}, {"quantity": "the mean of the two charges' relaxation energies, in eV", "methods_and_checks": ["DFT, in supercells of 120 to 224 sites, with the screened hybrid HSE06, r²SCAN with 1/ε∞ of exact exchange (DD-r²SCAN), the middle-range hybrid HISS and plain r²SCAN. Each has its own band edges and its own curves, along the line between the two charges' minima. A small v is a vacancy. These missed their lab check: 20 in HSE06, mostly in GaN, were too large by 0.17 eV on average (53% of their mean), as an offset and not a factor, though changes within a host were good to 28%."], "members": [{"member": "Al_As in zinc-blende AlAs", "note": "+2 is never the stable charge. Its own record has further notes. HSE06's, DD-r²SCAN's and r²SCAN's rest on an extended curve.", "HSE06": 0.6, "DD-r²SCAN": 0.58, "HISS": 0.73, "r²SCAN": 0.35}, {"member": "Al_N in wurtzite AlN", "HSE06": 1.21, "DD-r²SCAN": 1.26, "HISS": 1.34, "r²SCAN": 1.14}], "agreement": {"margin": 0.03, "all methods": {"on_each_member's_sign": {"agree": 2, "disagree": 0}, "on_each_pair's_order": {"agree": 1, "disagree": 0}}, "DD-r²SCAN against HSE06": {"on_each_member's_sign": {"agree": 2, "disagree": 0}, "on_each_pair's_order": {"agree": 1, "disagree": 0}, "mean_difference": 0.015, "mean_absolute_difference_as_percent_of_the_mean_size": 3.9, "mean_absolute_difference_in_changes_between_members_as_percent_of_their_mean_size": 11.5}, "HISS against HSE06": {"on_each_member's_sign": {"agree": 2, "disagree": 0}, "on_each_pair's_order": {"agree": 1, "disagree": 0}, "mean_difference": 0.13, "mean_absolute_difference_as_percent_of_the_mean_size": 14.4, "mean_absolute_difference_in_changes_between_members_as_percent_of_their_mean_size": 0.0}, "r²SCAN against HSE06": {"on_each_member's_sign": {"agree": 2, "disagree": 0}, "on_each_pair's_order": {"agree": 1, "disagree": 0}, "mean_difference": -0.16, "mean_absolute_difference_as_percent_of_the_mean_size": 17.7, "mean_absolute_difference_in_changes_between_members_as_percent_of_their_mean_size": 29.5}}}]}